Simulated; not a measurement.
{"formula": "NiAlTeO6", "space_group": "P4_2nm", "property": "altermagnetism and spin splitting", "method": {"name": "r²SCAN+U (U = 2.4 eV on Ni)", "program": "dft", "known_error": "Its classing of a given order agreed with a second analysis for all 137 antiferromagnets in our tests, so it is as sure as the calculated order and structure."}, "notes": ["These values belong to the calculated collinear order, which may well not be the real one, and another order would have others.", "In the calculated order, spins are opposed in half of the Ni–Ni pairs at 4.54 Å and in half at 5.39 Å. The real crystal's pattern can be another.", "The values leave out spin–orbit coupling.", "The remaining notes are on the crystal's structure and ground state.", "In our tests on oxides, the gap in r²SCAN with a U missed measured ones by 0.5 eV on average, and was about as often too wide as too narrow.", "r²SCAN+U can choose the wrong magnetic order, or give one to a crystal that really has none."], "caution": "The crystal's structure or ground state is in some doubt; see the notes after the results.", "values": {"is_altermagnet": false, "largest_spin_moment_within_a_sphere_μB": 1.03, "best_other_order_less_best_altermagnet_meV_per_magnetic_atom": -34}, "structure": {"cell": {"a": 4.54, "c": 8.668}, "sites": [["Ni", "2a", 0, 0, 0], ["Al", "2a", 0, 0, 0.3308], ["Te", "2a", 0, 0, 0.6631], ["O", "4c", 0.1888, 0.1888, 0.4963], ["O", "4c", 0.1926, 0.1926, 0.1693], ["O", "4c", 0.194, 0.194, 0.8323]], "relaxed_in": "r²SCAN+U (U = 2.4 eV on Ni)", "starting_structure": "a calculated one from the Alexandria database"}, "ground_state": {"method": "r²SCAN+U", "program": "dft", "energy_above_hull_meV_per_atom": 57, "magnetic_order": "antiferromagnetic"}, "notes_on_the_results": {"notes": ["It isn't an altermagnet, since a translation takes one spin's atoms to the other's, which makes the two spins' bands the same at every k-point. Of the orders that were searched, the best altermagnet lies 34 meV per Ni higher.", "The remaining notes are on the crystal's structure and ground state.", "Against the structure on which the magnetic orders were first compared, the lowest one's relaxation strains the crystal by up to 1.7%."]}}